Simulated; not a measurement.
{"material": "amorphous Zr₀.₆Si₀.₄O₁.₇₁N₀.₁₉ on 4H-SiC", "family": "amorphous insulators on GaN and silicon carbide", "design": {"channel": "4H-SiC", "host": "Zr", "guest": "Si", "share": 0.4, "nitrogen": 0.1}, "what": "one periodic stack of amorphous Zr₀.₆Si₀.₄O₁.₇₁N₀.₁₉ and 4H-SiC(0001), with two interfaces", "formula": "Zr21C120H24N8O70Si134", "method": "Quenched from the melt with the learned potential PET-MAD, and partly relaxed in r²SCAN with the channel's inner planes held. The barriers use this stack's line-up, HSE06 edges for the channel, and dielectric-dependent PBE0 edges for the vibrating glass. The channel is two mirrored halves, whose backs are capped with hydrogen and face each other across a gap.", "check_against_measurements": {"summary": "Barriers for holes were compared with 18 photoemission values from three groups, mostly of simple oxides on GaN. A change of insulator within one group's values was 0.63 eV off, against 1.03 eV for predicting no change, but among the metal oxides alone it was hardly better than predicting no change. Barriers for electrons failed the same check (1.6 eV off, no better than no change), and oxynitrides, the interface's own dipole and the other properties are unchecked.", "properties": {"barrier for holes": {"bar": "missed, with an error in a change of 0.63 eV, where 0.5 was allowed and predicting no change gives 1.03", "least_change_taken_as_resolved": "0.65 eV"}}, "failed": {"barrier for electrons": "an error in a change of 1.63 eV, against a bar of 0.50 and 1.60 for predicting no change"}}, "known_limit": "Against 12 measured cases on GaN and SiC, ten of this method's conduction edges were within about 0.8 eV, as often high as low. MgO's was about 3 eV too low, and that of an oxide of Al and Ti 1.5 eV too high. So a change in the barrier for electrons between insulators was no better than predicting none.", "caveats": ["By our own rule, a cell is partly crystallised if its cations' strongest Bragg peak is over half a perfect crystal's. Glassy ones have 0.15 to 0.4 of it, and some lie between.", "The hybrid's gaps of these glasses can miss those of real films by about 2 eV either way. Silica's is 9.9 eV against a measured 8.9 (Afanas'ev and Stesmans, 2000), and MgO's barriers on GaN are 2.3 eV for holes and 0.1 for electrons, against a measured 1.2 and 2.8 (Supardan and colleagues, 2019)."], "quench_ps": 13.8, "partly_crystallised": false, "strongest_bragg_peak_of_the_cations": 0.267, "barriers_ev": {"electrons": 1.499, "holes": 1.396}, "r2scan_gap_at_one_k_point_ev": 2.954, "largest_force_left_ev_angstrom": 0.041, "structure_from_learned_potential": {"lattice_angstrom": [[9.228, 5.328, 0.0], [-9.228, 5.328, 0.0], [0.0, 0.0, 44.877]], "sites_fractional": [["Si", 0.9969, 0.4987, 0.6116], ["Si", 0.1691, 0.8325, 0.6136], ["Si", 0.0029, 0.0092, 0.6116], ["Si", 0.1676, 0.3378, 0.6081], ["Si", 0.3315, 0.6676, 0.6089], ["Si", 0.3276, 0.1663, 0.612], ["Si", 0.4971, 0.5014, 0.6087], ["Si", 0.6634, 0.8373, 0.6121], ["Si", 0.5006, 0.0024, 0.6111], ["Si", 0.6592, 0.3354, 0.6099], ["Si", 0.8305, 0.6666, 0.6124], ["Si", 0.834, 0.1757, 0.6111], ["C", 0.1629, 0.6656, 0.5973], ["C", 0.3323, 0.0015, 0.5982], ["C", 0.167, 0.1698, 0.5959], ["C", 0.3334, 0.504, 0.5944], ["C", 0.4982, 0.8354, 0.5965], ["C", 0.4938, 0.3322, 0.5958], ["C", 0.6665, 0.6711, 0.5976], ["C", 0.8323, 0.0045, 0.5985], ["C", 0.6654, 0.1702, 0.597], ["C", 0.8311, 0.5004, 0.5974], ["C", 0.0006, 0.8363, 0.5995], ["C", 0.9996, 0.336, 0.596], ["Si", 0.1655, 0.6664, 0.5548], ["Si", 0.333, 0.0003, 0.5554], ["Si", 0.1671, 0.167, 0.5542], ["Si", 0.3335, 0.5007, 0.5534], ["Si", 0.4998, 0.8336, 0.5545], ["Si", 0.4983, 0.3324, 0.5542], ["Si", 0.667, 0.668, 0.555], ["Si", 0.8332, 0.0008, 0.5553], ["Si", 0.6664, 0.1672, 0.5547], ["Si", 0.8331, 0.5001, 0.5549], ["Si", 0.0003, 0.8339, 0.5559], ["Si", 0.9996, 0.3338, 0.5542], ["C", 0.1667, 0.5, 0.5406], ["C", 0.3333, 0.8333, 0.5406], ["C", 0.1667, 1.0, 0.5406], ["C", 0.3333, 0.3333, 0.5406], ["C", 0.5, 0.6667, 0.5406], ["C", 0.5, 0.1667, 0.5406], ["C", 0.6667, 0.5, 0.5406], ["C", 0.8333, 0.8333, 0.5406], ["C", 0.6667, 1.0, 0.5406], ["C", 0.8333, 0.3333, 0.5406], ["C", 0.0, 0.6667, 0.5406], ["C", 0.0, 0.1667, 0.5406], ["Si", 0.1667, 0.5, 0.4984], ["Si", 0.3333, 0.8333, 0.4984], ["Si", 0.1667, 1.0, 0.4984], ["Si", 0.3333, 0.3333, 0.4984], ["Si", 0.5, 0.6667, 0.4984], ["Si", 0.5, 0.1667, 0.4984], ["Si", 0.6667, 0.5, 0.4984], ["Si", 0.8333, 0.8333, 0.4984], ["Si", 0.6667, 1.0, 0.4984], ["Si", 0.8333, 0.3333, 0.4984], ["Si", 0.0, 0.6667, 0.4984], ["Si", 0.0, 0.1667, 0.4984], ["C", 0.1667, 0.6667, 0.4844], ["C", 0.3333, 0.0, 0.4844], ["C", 0.1667, 0.1667, 0.4844], ["C", 0.3333, 0.5, 0.4844], ["C", 0.5, 0.8333, 0.4844], ["C", 0.5, 0.3333, 0.4844], ["C", 0.6667, 0.6667, 0.4844], ["C", 0.8333, 0.0, 0.4844], ["C", 0.6667, 0.1667, 0.4844], ["C", 0.8333, 0.5, 0.4844], ["C", 0.0, 0.8333, 0.4844], ["C", 0.0, 0.3333, 0.4844], ["Si", 0.1667, 0.6667, 0.4423], ["Si", 0.3333, 0.0, 0.4423], ["Si", 0.1667, 0.1667, 0.4423], ["Si", 0.3333, 0.5, 0.4423], ["Si", 0.5, 0.8333, 0.4423], ["Si", 0.5, 0.3333, 0.4423], ["Si", 0.6667, 0.6667, 0.4423], ["Si", 0.8333, 0.0, 0.4423], ["Si", 0.6667, 0.1667, 0.4423], ["Si", 0.8333, 0.5, 0.4423], ["Si", 0.0, 0.8333, 0.4423], ["Si", 0.0, 0.3333, 0.4423], ["C", 1.0, 0.5, 0.4284], ["C", 0.1667, 0.8333, 0.4284], ["C", 0.0, 0.0, 0.4284], ["C", 0.1667, 0.3333, 0.4284], ["C", 0.3333, 0.6667, 0.4284], ["C", 0.3333, 0.1667, 0.4284], ["C", 0.5, 0.5, 0.4284], ["C", 0.6667, 0.8333, 0.4284], ["C", 0.5, 1.0, 0.4284], ["C", 0.6667, 0.3333, 0.4284], ["C", 0.8333, 0.6667, 0.4284], ["C", 0.8333, 0.1667, 0.4284], ["Si", 1.0, 0.5, 0.3862], ["Si", 0.1667, 0.8333, 0.3862], ["Si", 0.0, 0.0, 0.3862], ["Si", 0.1667, 0.3333, 0.3862], ["Si", 0.3333, 0.6667, 0.3862], ["Si", 0.3333, 0.1667, 0.3862], ["Si", 0.5, 0.5, 0.3862], ["Si", 0.6667, 0.8333, 0.3862], ["Si", 0.5, 1.0, 0.3862], ["Si", 0.6667, 0.3333, 0.3862], ["Si", 0.8333, 0.6667, 0.3862], ["Si", 0.8333, 0.1667, 0.3862], ["C", 0.1667, 0.6667, 0.3722], ["C", 0.3333, 0.0, 0.3722], ["C", 0.1667, 0.1667, 0.3722], ["C", 0.3333, 0.5, 0.3722], ["C", 0.5, 0.8333, 0.3722], ["C", 0.5, 0.3333, 0.3722], ["C", 0.6667, 0.6667, 0.3722], ["C", 0.8333, 0.0, 0.3722], ["C", 0.6667, 0.1667, 0.3722], ["C", 0.8333, 0.5, 0.3722], ["C", 0.0, 0.8333, 0.3722], ["C", 0.0, 0.3333, 0.3722], ["H", 0.1667, 0.6667, 0.3483], ["H", 0.3333, 0.0, 0.3483], ["H", 0.1667, 0.1667, 0.3483], ["H", 0.3333, 0.5, 0.3483], ["H", 0.5, 0.8333, 0.3483], ["H", 0.5, 0.3333, 0.3483], ["H", 0.6667, 0.6667, 0.3483], ["H", 0.8333, 0.0, 0.3483], ["H", 0.6667, 0.1667, 0.3483], ["H", 0.8333, 0.5, 0.3483], ["H", 0.0, 0.8333, 0.3483], ["H", 0.0, 0.3333, 0.3483], ["Si", 0.9972, 0.4993, 0.9998], ["Si", 0.168, 0.8336, 0.0008], ["Si", 0.0027, 0.0039, 0.0012], ["Si", 0.168, 0.3403, 0.9986], ["Si", 0.337, 0.6656, 0.9981], ["Si", 0.336, 0.1683, 0.0008], ["Si", 0.504, 0.5027, 0.0009], ["Si", 0.6714, 0.8345, 0.0012], ["Si", 0.5005, 0.9975, 0.9997], ["Si", 0.6661, 0.335, 0.0014], ["Si", 0.8395, 0.6725, 0.9986], ["Si", 0.8333, 0.1722, 0.9999], ["C", 0.1677, 0.6644, 0.0126], ["C", 0.3355, 0.0003, 0.0142], ["C", 0.1692, 0.1719, 0.0129], ["C", 0.3357, 0.5019, 0.0138], ["C", 0.502, 0.8321, 0.0133], ["C", 0.5013, 0.3344, 0.0147], ["C", 0.6716, 0.6694, 0.0142], ["C", 0.8344, 0.005, 0.0139], ["C", 0.6652, 0.1667, 0.014], ["C", 0.8339, 0.503, 0.0137], ["C", 0.0035, 0.8368, 0.0148], ["C", 1.0, 0.3354, 0.014], ["Si", 0.1667, 0.6656, 0.0556], ["Si", 0.3338, 0.0002, 0.0562], ["Si", 0.1672, 0.1679, 0.0558], ["Si", 0.3335, 0.5005, 0.0559], ["Si", 0.5001, 0.8326, 0.0559], ["Si", 0.5003, 0.3334, 0.0565], ["Si", 0.6678, 0.6672, 0.0562], ["Si", 0.8333, 0.0011, 0.0562], ["Si", 0.6662, 0.1664, 0.0562], ["Si", 0.8336, 0.501, 0.0561], ["Si", 0.0004, 0.8337, 0.0563], ["Si", 0.0001, 0.3338, 0.056], ["C", 0.1667, 0.5, 0.07], ["C", 0.3333, 0.8333, 0.07], ["C", 0.1667, 1.0, 0.07], ["C", 0.3333, 0.3333, 0.07], ["C", 0.5, 0.6667, 0.07], ["C", 0.5, 0.1667, 0.07], ["C", 0.6667, 0.5, 0.07], ["C", 0.8333, 0.8333, 0.07], ["C", 0.6667, 1.0, 0.07], ["C", 0.8333, 0.3333, 0.07], ["C", 0.0, 0.6667, 0.07], ["C", 0.0, 0.1667, 0.07], ["Si", 0.1667, 0.5, 0.1122], ["Si", 0.3333, 0.8333, 0.1122], ["Si", 0.1667, 1.0, 0.1122], ["Si", 0.3333, 0.3333, 0.1122], ["Si", 0.5, 0.6667, 0.1122], ["Si", 0.5, 0.1667, 0.1122], ["Si", 0.6667, 0.5, 0.1122], ["Si", 0.8333, 0.8333, 0.1122], ["Si", 0.6667, 1.0, 0.1122], ["Si", 0.8333, 0.3333, 0.1122], ["Si", 0.0, 0.6667, 0.1122], ["Si", 0.0, 0.1667, 0.1122], ["C", 0.1667, 0.6667, 0.1263], ["C", 0.3333, 0.0, 0.1263], ["C", 0.1667, 0.1667, 0.1263], ["C", 0.3333, 0.5, 0.1263], ["C", 0.5, 0.8333, 0.1263], ["C", 0.5, 0.3333, 0.1263], ["C", 0.6667, 0.6667, 0.1263], ["C", 0.8333, 0.0, 0.1263], ["C", 0.6667, 0.1667, 0.1263], ["C", 0.8333, 0.5, 0.1263], ["C", 0.0, 0.8333, 0.1263], ["C", 0.0, 0.3333, 0.1263], ["Si", 0.1667, 0.6667, 0.1683], ["Si", 0.3333, 0.0, 0.1683], ["Si", 0.1667, 0.1667, 0.1683], ["Si", 0.3333, 0.5, 0.1683], ["Si", 0.5, 0.8333, 0.1683], ["Si", 0.5, 0.3333, 0.1683], ["Si", 0.6667, 0.6667, 0.1683], ["Si", 0.8333, 0.0, 0.1683], ["Si", 0.6667, 0.1667, 0.1683], ["Si", 0.8333, 0.5, 0.1683], ["Si", 0.0, 0.8333, 0.1683], ["Si", 0.0, 0.3333, 0.1683], ["C", 1.0, 0.5, 0.1822], ["C", 0.1667, 0.8333, 0.1822], ["C", 0.0, 0.0, 0.1822], ["C", 0.1667, 0.3333, 0.1822], ["C", 0.3333, 0.6667, 0.1822], ["C", 0.3333, 0.1667, 0.1822], ["C", 0.5, 0.5, 0.1822], ["C", 0.6667, 0.8333, 0.1822], ["C", 0.5, 1.0, 0.1822], ["C", 0.6667, 0.3333, 0.1822], ["C", 0.8333, 0.6667, 0.1822], ["C", 0.8333, 0.1667, 0.1822], ["Si", 1.0, 0.5, 0.2244], ["Si", 0.1667, 0.8333, 0.2244], ["Si", 0.0, 0.0, 0.2244], ["Si", 0.1667, 0.3333, 0.2244], ["Si", 0.3333, 0.6667, 0.2244], ["Si", 0.3333, 0.1667, 0.2244], ["Si", 0.5, 0.5, 0.2244], ["Si", 0.6667, 0.8333, 0.2244], ["Si", 0.5, 1.0, 0.2244], ["Si", 0.6667, 0.3333, 0.2244], ["Si", 0.8333, 0.6667, 0.2244], ["Si", 0.8333, 0.1667, 0.2244], ["C", 0.1667, 0.6667, 0.2385], ["C", 0.3333, 0.0, 0.2385], ["C", 0.1667, 0.1667, 0.2385], ["C", 0.3333, 0.5, 0.2385], ["C", 0.5, 0.8333, 0.2385], ["C", 0.5, 0.3333, 0.2385], ["C", 0.6667, 0.6667, 0.2385], ["C", 0.8333, 0.0, 0.2385], ["C", 0.6667, 0.1667, 0.2385], ["C", 0.8333, 0.5, 0.2385], ["C", 0.0, 0.8333, 0.2385], ["C", 0.0, 0.3333, 0.2385], ["H", 0.1667, 0.6667, 0.2623], ["H", 0.3333, 0.0, 0.2623], ["H", 0.1667, 0.1667, 0.2623], ["H", 0.3333, 0.5, 0.2623], ["H", 0.5, 0.8333, 0.2623], ["H", 0.5, 0.3333, 0.2623], ["H", 0.6667, 0.6667, 0.2623], ["H", 0.8333, 0.0, 0.2623], ["H", 0.6667, 0.1667, 0.2623], ["H", 0.8333, 0.5, 0.2623], ["H", 0.0, 0.8333, 0.2623], ["H", 0.0, 0.3333, 0.2623], ["O", 0.3501, 0.6656, 0.9613], ["O", 0.5734, 0.5522, 0.8403], ["Zr", 0.025, 0.7093, 0.9268], ["Si", 0.3309, 0.5011, 0.6582], ["O", 0.7078, 0.0464, 0.693], ["N", 0.3053, 0.4306, 0.8225], ["Zr", 0.7479, 0.7003, 0.7554], ["O", 0.2527, 0.6035, 0.7831], ["Zr", 0.3913, 0.1182, 0.8669], ["Si", 0.1573, 0.1002, 0.6722], ["Si", 0.8196, 0.3347, 0.9483], ["O", 0.7608, 0.8479, 0.8613], ["Zr", 0.7604, 0.334, 0.7424], ["O", 0.3076, 0.495, 0.6935], ["O", 0.1548, 0.5897, 0.8348], ["N", 0.8575, 0.6992, 0.9608], ["O", 0.3246, 0.3688, 0.9164], ["O", 0.1451, 0.62, 0.9098], ["O", 0.1731, 0.8316, 0.9647], ["O", 0.5836, 0.4667, 0.8958], ["O", 0.3985, 0.8827, 0.909], ["Zr", 0.231, 0.4949, 0.926], ["O", 0.6605, 0.8168, 0.7445], ["O", 0.9615, 0.1083, 0.88], ["Si", 0.5909, 0.9336, 0.6699], ["Si", 0.1689, 0.3522, 0.7081], ["Si", 0.1553, 0.5295, 0.7529], ["O", 0.9826, 0.9948, 0.965], ["O", 0.2917, 0.2346, 0.8612], ["O", 0.8829, 0.6297, 0.8955], ["O", 0.4503, 0.9051, 0.7623], ["N", 0.3242, 0.1768, 0.6521], ["O", 0.2878, 0.9348, 0.7139], ["Zr", 0.6177, 0.9648, 0.7338], ["Zr", 0.3355, 0.9991, 0.9354], ["Si", 0.9107, 0.3391, 0.671], ["O", 0.4854, 0.1012, 0.8006], ["O", 0.8274, 0.1987, 0.9633], ["O", 0.8539, 0.5062, 0.8417], ["Zr", 0.7661, 0.5443, 0.6875], ["O", 0.7417, 0.3368, 0.793], ["Si", 0.4752, 0.474, 0.8098], ["N", 0.4323, 0.7297, 0.8324], ["O", 0.3321, 0.6476, 0.6459], ["O", 0.0323, 0.083, 0.8176], ["O", 0.0037, 0.683, 0.6979], ["O", 0.8393, 0.2052, 0.6473], ["N", 0.4598, 0.1714, 0.9087], ["Zr", 0.0656, 0.9671, 0.7839], ["O", 0.512, 0.4969, 0.9652], ["O", 0.8097, 0.3469, 0.9133], ["O", 0.24, 0.1194, 0.7643], ["Zr", 0.7491, 0.442, 0.8802], ["O", 0.5617, 0.18, 0.7372], ["O", 0.1996, 0.6368, 0.7257], ["O", 0.1574, 0.9027, 0.9104], ["O", 0.0198, 0.3286, 0.694], ["O", 0.9524, 0.0413, 0.7619], ["Zr", 0.4109, 0.48, 0.874], ["O", 0.1894, 0.4232, 0.8786], ["Zr", 0.1057, 0.2388, 0.85], ["O", 0.676, 0.3356, 0.9637], ["O", 0.1677, 0.3867, 0.7433], ["N", 0.4734, 0.4831, 0.6469], ["O", 0.4643, 0.8319, 0.6939], ["Zr", 0.6698, 0.7803, 0.8226], ["Si", 0.8493, 0.847, 0.9502], ["O", 0.9829, 0.819, 0.7469], ["O", 0.4949, 0.9803, 0.9631], ["O", 0.6523, 0.8499, 0.6485], ["Zr", 0.9594, 0.4712, 0.8119], ["Zr", 0.8777, 0.1203, 0.7898], ["O", 0.8024, 0.7376, 0.7061], ["O", 0.0291, 0.0504, 0.6471], ["O", 0.9728, 0.2971, 0.8212], ["O", 0.5924, 0.2645, 0.8472], ["Si", 0.4834, 0.336, 0.662], ["O", 0.0799, 0.9569, 0.6926], ["O", 0.3494, 0.1693, 0.9643], ["O", 0.5165, 0.9996, 0.6473], ["O", 0.7838, 0.1562, 0.7534], ["O", 0.812, 0.3718, 0.695], ["O", 0.8641, 0.8686, 0.915], ["O", 0.9873, 0.4828, 0.6487], ["O", 0.9676, 0.4839, 0.9621], ["Zr", 0.3009, 0.7358, 0.8734], ["O", 0.4961, 0.3415, 0.7999], ["O", 0.6288, 0.3391, 0.6462], ["O", 0.8156, 0.6456, 0.6481], ["O", 0.7412, 0.5134, 0.7398], ["O", 0.5563, 0.6046, 0.7859], ["Si", 0.9799, 0.8125, 0.7105], ["O", 0.6942, 0.9685, 0.8074], ["Zr", 0.5264, 0.8279, 0.9298], ["Zr", 0.3604, 0.039, 0.7519], ["Si", 0.2895, 0.5792, 0.8176], ["O", 0.6961, 0.9678, 0.9063], ["O", 0.8343, 0.7846, 0.7966], ["Si", 0.8242, 0.9551, 0.8896], ["O", 0.2106, 0.8789, 0.7885], ["O", 0.1906, 0.8234, 0.649], ["O", 0.6929, 0.8376, 0.9634], ["O", 0.5491, 0.394, 0.6943], ["O", 0.1626, 0.3634, 0.9631], ["O", 0.1881, 0.2184, 0.6982], ["O", 0.987, 0.4693, 0.7647], ["Si", 0.5875, 0.266, 0.8104], ["Zr", 0.481, 0.3488, 0.9333], ["N", 0.327, 0.9148, 0.8512], ["Zr", 0.2395, 0.7678, 0.6902], ["Zr", 0.3834, 0.8844, 0.8075], ["N", 0.4263, 0.6526, 0.9013], ["O", 0.1829, 0.362, 0.6443]]}, "structure_after_r2scan": {"lattice_angstrom": [[9.228, 5.328, 0.0], [-9.228, 5.328, 0.0], [0.0, 0.0, 44.877]], "sites_fractional": [["Si", 0.9964, 0.4959, 0.6113], ["Si", 0.1693, 0.83, 0.6135], ["Si", 0.0027, 0.0062, 0.6115], ["Si", 0.1669, 0.3354, 0.6079], ["Si", 0.3314, 0.6651, 0.6089], ["Si", 0.3276, 0.1634, 0.6117], ["Si", 0.497, 0.4988, 0.6086], ["Si", 0.6635, 0.835, 0.6117], ["Si", 0.5012, 0.0, 0.611], ["Si", 0.6595, 0.3331, 0.6096], ["Si", 0.8304, 0.6642, 0.6124], ["Si", 0.8339, 0.1728, 0.6108], ["C", 0.1629, 0.6633, 0.5973], ["C", 0.3327, 0.9992, 0.5982], ["C", 0.1667, 0.1677, 0.5959], ["C", 0.3332, 0.5018, 0.5944], ["C", 0.4978, 0.833, 0.5964], ["C", 0.4941, 0.3303, 0.5956], ["C", 0.6664, 0.6689, 0.5976], ["C", 0.8326, 0.0023, 0.5984], ["C", 0.6654, 0.1681, 0.5969], ["C", 0.8312, 0.4985, 0.5972], ["C", 0.0006, 0.8341, 0.5995], ["C", 0.9993, 0.3338, 0.5958], ["Si", 0.1655, 0.6658, 0.5549], ["Si", 0.3331, 0.9999, 0.5554], ["Si", 0.1671, 0.1667, 0.5543], ["Si", 0.3335, 0.5005, 0.5534], ["Si", 0.4995, 0.8331, 0.5545], ["Si", 0.4982, 0.332, 0.5541], ["Si", 0.6669, 0.6675, 0.555], ["Si", 0.8333, 0.0004, 0.5553], ["Si", 0.6663, 0.1669, 0.5547], ["Si", 0.8332, 0.4997, 0.5549], ["Si", 0.0003, 0.8334, 0.5559], ["Si", 0.9996, 0.3334, 0.5542], ["C", 0.1667, 0.5, 0.5406], ["C", 0.3333, 0.8333, 0.5406], ["C", 0.1667, 1.0, 0.5406], ["C", 0.3333, 0.3333, 0.5406], ["C", 0.5, 0.6667, 0.5406], ["C", 0.5, 0.1667, 0.5406], ["C", 0.6667, 0.5, 0.5406], ["C", 0.8333, 0.8333, 0.5406], ["C", 0.6667, 1.0, 0.5406], ["C", 0.8333, 0.3333, 0.5406], ["C", 0.0, 0.6667, 0.5406], ["C", 0.0, 0.1667, 0.5406], ["Si", 0.1667, 0.5, 0.4984], ["Si", 0.3333, 0.8333, 0.4984], ["Si", 0.1667, 1.0, 0.4984], ["Si", 0.3333, 0.3333, 0.4984], ["Si", 0.5, 0.6667, 0.4984], ["Si", 0.5, 0.1667, 0.4984], ["Si", 0.6667, 0.5, 0.4984], ["Si", 0.8333, 0.8333, 0.4984], ["Si", 0.6667, 1.0, 0.4984], ["Si", 0.8333, 0.3333, 0.4984], ["Si", 0.0, 0.6667, 0.4984], ["Si", 0.0, 0.1667, 0.4984], ["C", 0.1667, 0.6667, 0.4844], ["C", 0.3333, 0.0, 0.4844], ["C", 0.1667, 0.1667, 0.4844], ["C", 0.3333, 0.5, 0.4844], ["C", 0.5, 0.8333, 0.4844], ["C", 0.5, 0.3333, 0.4844], ["C", 0.6667, 0.6667, 0.4844], ["C", 0.8333, 0.0, 0.4844], ["C", 0.6667, 0.1667, 0.4844], ["C", 0.8333, 0.5, 0.4844], ["C", 0.0, 0.8333, 0.4844], ["C", 0.0, 0.3333, 0.4844], ["Si", 0.1667, 0.6667, 0.4423], ["Si", 0.3333, 0.0, 0.4423], ["Si", 0.1667, 0.1667, 0.4423], ["Si", 0.3333, 0.5, 0.4423], ["Si", 0.5, 0.8333, 0.4423], ["Si", 0.5, 0.3333, 0.4423], ["Si", 0.6667, 0.6667, 0.4423], ["Si", 0.8333, 0.0, 0.4423], ["Si", 0.6667, 0.1667, 0.4423], ["Si", 0.8333, 0.5, 0.4423], ["Si", 0.0, 0.8333, 0.4423], ["Si", 0.0, 0.3333, 0.4423], ["C", 1.0, 0.5, 0.4284], ["C", 0.1667, 0.8333, 0.4284], ["C", 0.0, 0.0, 0.4284], ["C", 0.1667, 0.3333, 0.4284], ["C", 0.3333, 0.6667, 0.4284], ["C", 0.3333, 0.1667, 0.4284], ["C", 0.5, 0.5, 0.4284], ["C", 0.6667, 0.8333, 0.4284], ["C", 0.5, 1.0, 0.4284], ["C", 0.6667, 0.3333, 0.4284], ["C", 0.8333, 0.6667, 0.4284], ["C", 0.8333, 0.1667, 0.4284], ["Si", 1.0, 0.5, 0.3862], ["Si", 0.1667, 0.8333, 0.3862], ["Si", 0.0, 0.0, 0.3862], ["Si", 0.1667, 0.3333, 0.3862], ["Si", 0.3333, 0.6667, 0.3862], ["Si", 0.3333, 0.1667, 0.3862], ["Si", 0.5, 0.5, 0.3862], ["Si", 0.6667, 0.8333, 0.3862], ["Si", 0.5, 1.0, 0.3862], ["Si", 0.6667, 0.3333, 0.3862], ["Si", 0.8333, 0.6667, 0.3862], ["Si", 0.8333, 0.1667, 0.3862], ["C", 0.1667, 0.6667, 0.3722], ["C", 0.3333, 0.0, 0.3722], ["C", 0.1667, 0.1667, 0.3722], ["C", 0.3333, 0.5, 0.3722], ["C", 0.5, 0.8333, 0.3722], ["C", 0.5, 0.3333, 0.3722], ["C", 0.6667, 0.6667, 0.3722], ["C", 0.8333, 0.0, 0.3722], ["C", 0.6667, 0.1667, 0.3722], ["C", 0.8333, 0.5, 0.3722], ["C", 0.0, 0.8333, 0.3722], ["C", 0.0, 0.3333, 0.3722], ["H", 0.1667, 0.6667, 0.3483], ["H", 0.3333, 0.0, 0.3483], ["H", 0.1667, 0.1667, 0.3483], ["H", 0.3333, 0.5, 0.3483], ["H", 0.5, 0.8333, 0.3483], ["H", 0.5, 0.3333, 0.3483], ["H", 0.6667, 0.6667, 0.3483], ["H", 0.8333, 0.0, 0.3483], ["H", 0.6667, 0.1667, 0.3483], ["H", 0.8333, 0.5, 0.3483], ["H", 0.0, 0.8333, 0.3483], ["H", 0.0, 0.3333, 0.3483], ["Si", 0.9967, 0.497, 0.9999], ["Si", 0.1669, 0.8314, 0.0007], ["Si", 0.0018, 0.0013, 0.001], ["Si", 0.1671, 0.3373, 0.9987], ["Si", 0.3363, 0.6629, 0.998], ["Si", 0.3352, 0.1657, 0.0005], ["Si", 0.5025, 0.5001, 0.0005], ["Si", 0.671, 0.8324, 0.001], ["Si", 0.5001, 0.9956, 0.9995], ["Si", 0.6659, 0.3329, 0.0014], ["Si", 0.8385, 0.6697, 0.9985], ["Si", 0.8329, 0.1697, 0.0], ["C", 0.1673, 0.6627, 0.0125], ["C", 0.3347, 0.9983, 0.014], ["C", 0.1685, 0.1692, 0.0128], ["C", 0.335, 0.4996, 0.0138], ["C", 0.5018, 0.8304, 0.0131], ["C", 0.5007, 0.3324, 0.0145], ["C", 0.6702, 0.6669, 0.014], ["C", 0.8341, 0.003, 0.0139], ["C", 0.6647, 0.1648, 0.014], ["C", 0.8335, 0.5009, 0.0138], ["C", 0.0027, 0.8347, 0.0148], ["C", 0.9996, 0.3333, 0.014], ["Si", 0.1666, 0.6651, 0.0555], ["Si", 0.3336, 0.9998, 0.056], ["Si", 0.1671, 0.1673, 0.0556], ["Si", 0.3334, 0.5001, 0.0557], ["Si", 0.5001, 0.8322, 0.0557], ["Si", 0.5001, 0.333, 0.0563], ["Si", 0.6675, 0.6666, 0.056], ["Si", 0.8332, 0.0008, 0.0561], ["Si", 0.6659, 0.1659, 0.0561], ["Si", 0.8334, 0.5007, 0.056], ["Si", 0.0003, 0.8334, 0.0562], ["Si", 1.0, 0.3334, 0.056], ["C", 0.1667, 0.5, 0.07], ["C", 0.3333, 0.8333, 0.07], ["C", 0.1667, 1.0, 0.07], ["C", 0.3333, 0.3333, 0.07], ["C", 0.5, 0.6667, 0.07], ["C", 0.5, 0.1667, 0.07], ["C", 0.6667, 0.5, 0.07], ["C", 0.8333, 0.8333, 0.07], ["C", 0.6667, 1.0, 0.07], ["C", 0.8333, 0.3333, 0.07], ["C", 0.0, 0.6667, 0.07], ["C", 0.0, 0.1667, 0.07], ["Si", 0.1667, 0.5, 0.1122], ["Si", 0.3333, 0.8333, 0.1122], ["Si", 0.1667, 1.0, 0.1122], ["Si", 0.3333, 0.3333, 0.1122], ["Si", 0.5, 0.6667, 0.1122], ["Si", 0.5, 0.1667, 0.1122], ["Si", 0.6667, 0.5, 0.1122], ["Si", 0.8333, 0.8333, 0.1122], ["Si", 0.6667, 1.0, 0.1122], ["Si", 0.8333, 0.3333, 0.1122], ["Si", 0.0, 0.6667, 0.1122], ["Si", 0.0, 0.1667, 0.1122], ["C", 0.1667, 0.6667, 0.1263], ["C", 0.3333, 0.0, 0.1263], ["C", 0.1667, 0.1667, 0.1263], ["C", 0.3333, 0.5, 0.1263], ["C", 0.5, 0.8333, 0.1263], ["C", 0.5, 0.3333, 0.1263], ["C", 0.6667, 0.6667, 0.1263], ["C", 0.8333, 0.0, 0.1263], ["C", 0.6667, 0.1667, 0.1263], ["C", 0.8333, 0.5, 0.1263], ["C", 0.0, 0.8333, 0.1263], ["C", 0.0, 0.3333, 0.1263], ["Si", 0.1667, 0.6667, 0.1683], ["Si", 0.3333, 0.0, 0.1683], ["Si", 0.1667, 0.1667, 0.1683], ["Si", 0.3333, 0.5, 0.1683], ["Si", 0.5, 0.8333, 0.1683], ["Si", 0.5, 0.3333, 0.1683], ["Si", 0.6667, 0.6667, 0.1683], ["Si", 0.8333, 0.0, 0.1683], ["Si", 0.6667, 0.1667, 0.1683], ["Si", 0.8333, 0.5, 0.1683], ["Si", 0.0, 0.8333, 0.1683], ["Si", 0.0, 0.3333, 0.1683], ["C", 1.0, 0.5, 0.1822], ["C", 0.1667, 0.8333, 0.1822], ["C", 0.0, 0.0, 0.1822], ["C", 0.1667, 0.3333, 0.1822], ["C", 0.3333, 0.6667, 0.1822], ["C", 0.3333, 0.1667, 0.1822], ["C", 0.5, 0.5, 0.1822], ["C", 0.6667, 0.8333, 0.1822], ["C", 0.5, 1.0, 0.1822], ["C", 0.6667, 0.3333, 0.1822], ["C", 0.8333, 0.6667, 0.1822], ["C", 0.8333, 0.1667, 0.1822], ["Si", 1.0, 0.5, 0.2244], ["Si", 0.1667, 0.8333, 0.2244], ["Si", 0.0, 0.0, 0.2244], ["Si", 0.1667, 0.3333, 0.2244], ["Si", 0.3333, 0.6667, 0.2244], ["Si", 0.3333, 0.1667, 0.2244], ["Si", 0.5, 0.5, 0.2244], ["Si", 0.6667, 0.8333, 0.2244], ["Si", 0.5, 1.0, 0.2244], ["Si", 0.6667, 0.3333, 0.2244], ["Si", 0.8333, 0.6667, 0.2244], ["Si", 0.8333, 0.1667, 0.2244], ["C", 0.1667, 0.6667, 0.2385], ["C", 0.3333, 0.0, 0.2385], ["C", 0.1667, 0.1667, 0.2385], ["C", 0.3333, 0.5, 0.2385], ["C", 0.5, 0.8333, 0.2385], ["C", 0.5, 0.3333, 0.2385], ["C", 0.6667, 0.6667, 0.2385], ["C", 0.8333, 0.0, 0.2385], ["C", 0.6667, 0.1667, 0.2385], ["C", 0.8333, 0.5, 0.2385], ["C", 0.0, 0.8333, 0.2385], ["C", 0.0, 0.3333, 0.2385], ["H", 0.1667, 0.6667, 0.2623], ["H", 0.3333, 0.0, 0.2623], ["H", 0.1667, 0.1667, 0.2623], ["H", 0.3333, 0.5, 0.2623], ["H", 0.5, 0.8333, 0.2623], ["H", 0.5, 0.3333, 0.2623], ["H", 0.6667, 0.6667, 0.2623], ["H", 0.8333, 0.0, 0.2623], ["H", 0.6667, 0.1667, 0.2623], ["H", 0.8333, 0.5, 0.2623], ["H", 0.0, 0.8333, 0.2623], ["H", 0.0, 0.3333, 0.2623], ["O", 0.349, 0.6607, 0.9612], ["O", 0.5741, 0.536, 0.8399], ["Zr", 0.0239, 0.6995, 0.927], ["Si", 0.3302, 0.4964, 0.6581], ["O", 0.7103, 0.0389, 0.6929], ["N", 0.3054, 0.4174, 0.8221], ["Zr", 0.7471, 0.6878, 0.7552], ["O", 0.2531, 0.592, 0.783], ["Zr", 0.3934, 0.1078, 0.8668], ["Si", 0.1573, 0.0922, 0.6721], ["Si", 0.819, 0.3298, 0.9485], ["O", 0.7609, 0.8356, 0.8611], ["Zr", 0.7617, 0.3235, 0.7423], ["O", 0.308, 0.4877, 0.6934], ["O", 0.1571, 0.5782, 0.8349], ["N", 0.8563, 0.6939, 0.9605], ["O", 0.3272, 0.3616, 0.9162], ["O", 0.1441, 0.6083, 0.9096], ["O", 0.171, 0.827, 0.9646], ["O", 0.5857, 0.4586, 0.8958], ["O", 0.3946, 0.8723, 0.9095], ["Zr", 0.2328, 0.4861, 0.9264], ["O", 0.6611, 0.8044, 0.7437], ["O", 0.9575, 0.0983, 0.8791], ["Si", 0.592, 0.929, 0.6696], ["Si", 0.1693, 0.3448, 0.7079], ["Si", 0.1562, 0.5213, 0.7526], ["O", 0.9816, 0.9896, 0.9648], ["O", 0.2915, 0.2217, 0.8611], ["O", 0.8825, 0.6211, 0.8954], ["O", 0.451, 0.8919, 0.7614], ["N", 0.3241, 0.1718, 0.6519], ["O", 0.2872, 0.9258, 0.7137], ["Zr", 0.6211, 0.9551, 0.7336], ["Zr", 0.333, 0.9917, 0.9355], ["Si", 0.912, 0.3333, 0.6707], ["O", 0.4943, 0.0899, 0.7998], ["O", 0.8263, 0.1941, 0.9634], ["O", 0.859, 0.4955, 0.8419], ["Zr", 0.767, 0.5356, 0.6869], ["O", 0.744, 0.3307, 0.7929], ["Si", 0.4744, 0.4587, 0.8095], ["N", 0.4335, 0.715, 0.8324], ["O", 0.3317, 0.6434, 0.6461], ["O", 0.0356, 0.0718, 0.8173], ["O", 0.0057, 0.6749, 0.6972], ["O", 0.8396, 0.1999, 0.647], ["N", 0.4589, 0.1635, 0.9087], ["Zr", 0.068, 0.9539, 0.784], ["O", 0.5086, 0.493, 0.9647], ["O", 0.809, 0.3389, 0.9135], ["O", 0.2398, 0.1057, 0.7637], ["Zr", 0.7505, 0.4333, 0.8798], ["O", 0.5639, 0.168, 0.7365], ["O", 0.2011, 0.6289, 0.7255], ["O", 0.1566, 0.8905, 0.9095], ["O", 0.0211, 0.3232, 0.6937], ["O", 0.9504, 0.024, 0.7618], ["Zr", 0.4127, 0.4719, 0.8742], ["O", 0.1925, 0.4138, 0.8783], ["Zr", 0.1069, 0.2275, 0.8498], ["O", 0.676, 0.3331, 0.9636], ["O", 0.168, 0.378, 0.7431], ["N", 0.4712, 0.477, 0.6467], ["O", 0.4655, 0.8262, 0.6935], ["Zr", 0.6699, 0.7647, 0.8226], ["Si", 0.849, 0.8419, 0.95], ["O", 0.9852, 0.8054, 0.7469], ["O", 0.4937, 0.9777, 0.963], ["O", 0.652, 0.8455, 0.6481], ["Zr", 0.9623, 0.4608, 0.8117], ["Zr", 0.8785, 0.1055, 0.7899], ["O", 0.8044, 0.7276, 0.7063], ["O", 0.0295, 0.0439, 0.6471], ["O", 0.9738, 0.2854, 0.8206], ["O", 0.5947, 0.2543, 0.8471], ["Si", 0.4828, 0.3313, 0.6619], ["O", 0.0792, 0.9488, 0.6926], ["O", 0.3488, 0.1647, 0.9639], ["O", 0.5192, 0.9971, 0.6472], ["O", 0.7866, 0.1461, 0.7538], ["O", 0.8117, 0.3631, 0.6945], ["O", 0.8641, 0.8633, 0.9149], ["O", 0.9866, 0.4777, 0.6485], ["O", 0.9659, 0.4802, 0.962], ["Zr", 0.3006, 0.7243, 0.8735], ["O", 0.4929, 0.3245, 0.7998], ["O", 0.629, 0.3361, 0.6459], ["O", 0.8151, 0.6417, 0.6481], ["O", 0.7433, 0.5021, 0.7394], ["O", 0.5568, 0.5897, 0.7857], ["Si", 0.9821, 0.8034, 0.7106], ["O", 0.6928, 0.9501, 0.8063], ["Zr", 0.5251, 0.8211, 0.9299], ["Zr", 0.3632, 0.0274, 0.7519], ["Si", 0.2898, 0.5658, 0.8175], ["O", 0.6914, 0.9574, 0.905], ["O", 0.8346, 0.771, 0.7964], ["Si", 0.8212, 0.9452, 0.8891], ["O", 0.2165, 0.8705, 0.7887], ["O", 0.192, 0.8208, 0.6489], ["O", 0.6933, 0.8344, 0.9631], ["O", 0.55, 0.389, 0.6942], ["O", 0.1605, 0.3568, 0.9631], ["O", 0.1868, 0.2105, 0.698], ["O", 0.9885, 0.4611, 0.7643], ["Si", 0.5897, 0.2547, 0.8103], ["Zr", 0.4854, 0.3443, 0.9336], ["N", 0.3363, 0.9055, 0.8508], ["Zr", 0.2405, 0.7602, 0.6897], ["Zr", 0.3902, 0.8727, 0.8073], ["N", 0.4281, 0.645, 0.9013], ["O", 0.1818, 0.3592, 0.6442]]}, "definitions": "The barrier for holes is the channel's valence edge less the insulator's, and that for electrons is the insulator's conduction edge less the channel's. By our own rule, the glass's valence edge passes over one filled level for every 20 anions, which in oxides usually puts it 0.2 to 0.7 eV under the highest, and with nitrogen can put it further. Its conduction edge passes over up to as many empty levels that are spread over fewer than ten atoms.", "run_times": ["r²SCAN and HSE06 on the channel's crystal (8 atoms): 8 s on 16 vCPUs (Intel Xeon).", "melt, quench and vibrations of the glass with PET-MAD, 6 runs (102 atoms): 2,587 to 2,703 s each on 4 vCPUs (AMD EPYC).", "r²SCAN relaxation of the glass in the DFT code, 6 runs (102 atoms): 166 to 780 s each on 16 vCPUs (AMD EPYC, Intel Xeon).", "levels of the glass in the DFT code, once with HSE06 and twice with dielectric-dependent PBE0, 6 runs (102 atoms): 200 to 334 s each on 16 vCPUs (AMD EPYC, Intel Xeon).", "melt and quench of the insulator on the channel with PET-MAD, 10 runs (281 atoms): 1,147 to 3,173 s each on 16 vCPUs (AMD EPYC).", "r²SCAN relaxation of the stack in the DFT code, 10 runs (377 atoms): 172 to 759 s each on 16 vCPUs (AMD EPYC, Intel Xeon)."]}